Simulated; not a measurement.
{"formula": "Ca2Au5Zn12", "space_group": "R-3m", "property": "electric field gradients and quadrupole couplings", "method": {"name": "r²SCAN", "program": "dft", "known_error": "These runs use's own PAW data, which differ from the ground state's."}, "notes": ["The gradients are for atoms at rest. Vzz is the tensor's principal value of largest size. A coupling is the size of eQVzz/h, for the isotope's tabulated quadrupole moment Q (Stone, IAEA, INDC(NDS)-0833, 2021). A site's number counts its element's sites in the structure's order.", "Spin–orbit coupling is left out, which can move the gradients at and beside Au. In our tests it moved some heavy elements' by next to nothing, and Bi's in Bi₂Se₃ by over half."], "caution": "Some of these results are doubtful; see the notes after them.", "values": {"sites": {"Ca": {"Vzz_1e21_V_per_m2": -0.25, "asymmetry": 0.0, "isotope": "43Ca", "quadrupole_coupling_size_MHz": 0.248, "highest_NQR_line_MHz": 0.053}, "Au1": {"Vzz_1e21_V_per_m2": 15.8, "asymmetry": 0.0, "Vzz_axis": "along c (along its bonds to Au and Ca)", "isotope": "197Au", "quadrupole_coupling_size_MHz": 209, "highest_NQR_line_MHz": 105}, "Au2": {"Vzz_1e21_V_per_m2": -8.55, "asymmetry": 0.81, "Vzz_axis": "at 38° to its shortest bond (to Zn)", "isotope": "197Au", "quadrupole_coupling_size_MHz": 113, "highest_NQR_line_MHz": 62.4}, "Zn1": {"Vzz_1e21_V_per_m2": -5.24, "asymmetry": 0.52, "isotope": "67Zn", "quadrupole_coupling_size_MHz": 15.5, "highest_NQR_line_MHz": 4.43}, "Zn2": {"Vzz_1e21_V_per_m2": -2.11, "asymmetry": 0.24, "isotope": "67Zn", "quadrupole_coupling_size_MHz": 6.22, "highest_NQR_line_MHz": 1.85}}}, "structure": {"cell": {"a": 9.251, "c": 13.128}, "sites": [["Ca", "6c", 0, 0, 0.338], ["Au", "6c", 0, 0, 0.1065], ["Au", "9d", 0.5, 0, 0.5], ["Zn", "18f", 0.3006, 0, 0], ["Zn", "18h", 0.1608, 0.8392, 0.4881]], "relaxed_in": "r²SCAN", "starting_structure": "a calculated one from the Alexandria database"}, "ground_state": {"method": "r²SCAN", "program": "dft", "energy_above_hull_meV_per_atom": 85, "magnetic_order": "none"}, "notes_on_the_results": {"notes": ["At Au2, a coarser mesh of k-points changes the gradient by 6%.", "By Löwdin's projections in the DFT code, Au1's d orbitals hold 9.79 electrons, and dxy + dx²−y² − (dxz + dyz)/2 − dz² is 0.00, with z along the axis of Vzz; Au2's d orbitals hold 9.75 electrons, and dxy + dx²−y² − (dxz + dyz)/2 − dz² is +0.01, with z along the axis of Vzz. These counts move charge from anions to cations, so they compare only between sites with like neighbours, and to about 0.03 electron. A positive imbalance makes Vzz more positive, but uneven p orbitals, which aren't counted, often outweigh it.", "The gradient at Au1 and Au2 is less sure than the known error says. Those of linear gold(I) were 11 to 38% too small, and those of square-planar gold(III) up to 1.9 mm/s off, most of all where the measured one is near zero.", "At Ca, Zn1 and Zn2, a coarser mesh of k-points may change the gradient by up to a quarter, or by 0.04 × 10²¹ V/m² where it is small.", "Where the asymmetry is near 1, Vzz's sign and axis say little."]}, "run_times": {"this_property": ["r²SCAN single point with electric field gradients (19 atoms, 9×9×9 k-mesh): 2.6 min on 4 vCPUs (Intel Xeon).", "r²SCAN single point with electric field gradients on a coarser k-mesh as a check (19 atoms, 7×7×7 k-mesh): 62 s on 4 vCPUs (Intel Xeon).", "r²SCAN single point (19 atoms, 7×7×7 k-mesh): 33 s on 16 vCPUs (Intel Xeon).", "Together these used 23 vCPU-minutes."]}}